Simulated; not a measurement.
{"formula": "HfNb3Co8", "space_group": "P3m1", "property": "Bader charges", "method": {"name": "r²SCAN, with Bader's analysis of the density", "program": "our DFT code", "known_error": "In our tests on over 100 crystals, our DFT code's and VASP's mean charges of an element differed by 0.01 e in the median, and by about 0.3 e at most, in perchlorates, where our DFT code's match a calculation with all the electrons."}, "notes": ["Sites are numbered by element in the order of the structure's list, and are given only where an element's atoms differ by 0.05 e or more.", "A Bader charge is not an oxidation state: in a salt it's usually smaller, and in an alloy it also counts how the atoms share the space.", "Our own script averages the atoms' charges, and gives any maximum of the density on a bond between two like atoms of a non-metal or metalloid to those atoms.", "Electrons between the atoms, as in an electride, count as an atom's unless the density has a maximum there.", "The values leave out spin–orbit coupling.", "The remaining notes are on the crystal's structure and ground state.", "r²SCAN puts the magnetic metals Cr, Fe and Co too low in energy beside many of their compounds, so one that has been made can seem unstable, most of all where that element is among its competing phases.", "r²SCAN can give a metal moments that are too large, or that the real one lacks, and can choose the wrong order."], "values": {"mean_charges_e": {"Hf": 1.48, "Nb": 0.88, "Co": -0.52}, "charges_of_unlike_sites_e": {"Co1": -0.43, "Co2": -0.59, "Co3": -0.53, "Co4": -0.5}, "mean_basin_volumes_Å3": {"Hf": 13.1, "Nb": 14.5, "Co": 12.7}}, "structure": {"cell": {"a": 4.814, "c": 7.864}, "sites": [["Hf", "1a", 0, 0, 0], ["Nb", "1a", 0, 0, 0.3865], ["Nb", "1b", "1/3", "2/3", 0.4899], ["Nb", "1b", "1/3", "2/3", 0.8597], ["Co", "1c", "2/3", "1/3", 0.4398], ["Co", "1c", "2/3", "1/3", 0.9418], ["Co", "3d", 0.4976, 0.5024, 0.1854], ["Co", "3d", 0.8361, 0.1639, 0.688]], "relaxed_in": "r²SCAN", "starting_structure": "a calculated one from the Alexandria database"}, "ground_state": {"method": "r²SCAN", "program": "our DFT code", "energy_above_hull_meV_per_atom": 43, "magnetic_order": "ferromagnetic"}, "run_times": {"this_property": ["Our DFT code, r²SCAN single point with Bader charges (12 atoms, 800 k-points, spin-polarised): 68 s on 16 vCPUs (AMD EPYC)."]}}